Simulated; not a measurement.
{"formula": "BaRuGaP", "space_group": "P4/nmm", "property": "orbital make-up of the electronic states", "method": {"name": "r²SCAN, with Löwdin's projections of the states", "program": "our DFT code", "known_error": "In our tests on 61 crystals, our DFT code and VASP agreed within 0.05 eV on a centre and 1 point on a share nine times in ten, but another choice of orbitals often changes a share by 10 to 60% of itself, and typically moves a centre by 0.1 eV, or by 0.3 for an early metal's d and 0.7 for a metal's p."}, "notes": ["Our DFT code projects the states on free atoms' orbitals, made orthogonal by Löwdin's method, and our own script averages over energy, so counts and shares are approximate.", "A shell's centre is the mean energy of the middle 80% of its filled states, over all its element's atoms, and its marks are the means around their 10% and 90% points. Its count includes its share of the bonds, so a formally empty shell has one too.", "Energies are from the Fermi level, and states are counted down to −12 eV, or −17 for Ba 5p, Ga 4s, Ga 4p and P 3p. A shell may have gaps between its marks, so its centre is a mean and needn't be a level. Weight in a distant band can pull a mark far out, and the centre too.", "Densities of states are of both spins, and are converged to about 5%, except beside narrow peaks and in dips. Those at the Fermi level are averaged over about 0.1 eV, so beside a steep edge they take in its tail.", "The rest of the states lies in shells that aren't named, such as most elements' outer s, or in no orbital, as between the atoms. Most metals' empty p shells aren't projected on, so their neighbours' counts and shares take in part of that weight.", "The empty d shell of Ba is projected on for the shares, and not for the counts.", "The d shell of Ba is wide enough to take in part of the neighbours' states, so its weight at the Fermi level can be too high.", "These states are calculated without spin–orbit coupling, which would split Ba 5p."], "structure": {"origin_choice": 2, "cell": {"a": 3.998, "c": 12.065}, "sites": [["Ba", "2c", 0.25, 0.25, 0.2438], ["Ru", "2a", 0.75, 0.25, 0], ["Ga", "2b", 0.75, 0.25, 0.5], ["P", "2c", 0.25, 0.25, 0.903]], "relaxed_in": "r²SCAN", "starting_structure": "a calculated one from the Alexandria database"}, "values": {"filled_shells": {"Ba 5p": {"electrons_per_atom": 6.0, "centre_eV": -14.04, "lower_mark_eV": -14.5, "upper_mark_eV": -13.4}, "Ru 4d": {"electrons_per_atom": 7.6, "centre_eV": -2.85, "lower_mark_eV": -6.0, "upper_mark_eV": -0.8}, "Ga 4s": {"electrons_per_atom": 1.4, "centre_eV": -5.61, "lower_mark_eV": -8.2, "upper_mark_eV": -2.1}, "Ga 4p": {"electrons_per_atom": 2.1, "centre_eV": -2.37, "lower_mark_eV": -7.3, "upper_mark_eV": -0.3}, "P 3p": {"electrons_per_atom": 3.8, "centre_eV": -4.26, "lower_mark_eV": -5.9, "upper_mark_eV": -1.5}}, "states_at_the_fermi_level_per_eV_per_atom": 0.31, "mean_states_per_eV_per_atom_in_ranges_from_the_fermi_level": {"−1.5 to 0 eV": 0.68, "−0.3 to 0 eV": 0.39, "0 to 0.3 eV": 0.31, "0 to 1.5 eV": 0.53}, "shares_at_the_fermi_level_percent": {"Ga 4p": 37, "Ba 5d": 25, "Ru 4d": 23, "P 3p": 6, "Ga 4s": 4, "the rest": 5}, "states_at_the_fermi_level_per_eV_per_atom_of_its_element": {"Ba 5d": 0.3, "Ru 4d": 0.28, "Ga 4s": 0.048, "Ga 4p": 0.46, "P 3p": 0.077}}, "ground_state": {"method": "r²SCAN", "program": "our DFT code", "energy_above_hull_meV_per_atom": 123, "magnetic_order": "none"}, "notes_on_the_results": {"notes": ["Within 1.5 eV of the Fermi level the density of states, per eV and atom and averaged over about 0.1 eV, is highest (1.00) at the lower end of that range. Within 1.5 eV of the Fermi level it is lowest (0.31) at +0.15 eV."]}, "run_times": {"this_property": ["Our DFT code, r²SCAN single point with density of states, 2 runs (8 atoms, 243 k-points, 1,734-point k-mesh for the density of states): 11 to 13 s each on 16 vCPUs (AMD EPYC).", "Of these, the runs added for the analysis of the shells (methods run: r²SCAN) used 3.5 vCPU-minutes.", "Of these, the runs added for the analysis of the Fermi level (methods run: r²SCAN) used 2.9 vCPU-minutes.", "A calculation may also rest on runs that weren't added for it."]}}